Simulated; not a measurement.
{"formula": "Sn(OH)Br", "space_group": "C2/m", "property": "relaxed structure and formation energy", "method": {"name": "r²SCAN+rVV10", "program": "dft", "known_error": "On layered crystals in our tests, it missed measured formation enthalpies by 0.08 eV per atom and volumes by 1.9% on average. Its competing phases and elements may have used any of our builds. Put on one zero, their energies agreed within 0.13 meV per atom in nine of ten, but about one magnetic run in fifty ended in another state."}, "notes": ["A learned potential took the relaxation's first steps, and DFT finished it. No distortion of lower symmetry was looked for, except any that an order of spins or orbitals brings, so the crystal may be unstable against one.", "The values with spin–orbit coupling rest on a further run, with no atom moved. All the others leave it out.", "The hull is built from a list of measured and predicted phases of these elements, in the same method. Most of those were relaxed by a learned potential and then loosely by DFT, which in a few left the potential's cell as it was.", "The formation energy leaves out zero-point energy, which matters with so much hydrogen.", "Our list of phases has no other structure of this formula, so none was compared.", "The gap in r²SCAN+rVV10 is typically 20 to 30% too narrow, by our tests."], "structure": {"cell": {"a": 11.318, "b": 3.935, "c": 7.687, "beta": 120.89}, "sites": [["Sn", "4i", 0.1555, 0, 0.259], ["O", "4i", 0.2089, 0, 0.5778], ["H", "4i", 0.1323, 0, 0.6012], ["Br", "4i", 0.4395, 0, 0.216]], "relaxed_in": "r²SCAN+rVV10", "before_relaxation": {"source": "a calculated one, made by putting other elements into a structure from the Materials Project or the Crystallography Open Database and relaxing it with the learned potential PET-OMat", "space_group": "C2/m", "cell": {"a": 11.788, "b": 3.976, "c": 7.847, "beta": 119.04}, "sites": [["Sn", "4i", 0.1571, 0, 0.2644], ["O", "4i", 0.2071, 0, 0.5779], ["H", "4i", 0.1343, 0, 0.6051], ["Br", "4i", 0.4471, 0, 0.21]]}}, "values": {"formation_energy_eV_per_atom": -1.079, "energy_above_hull_meV_per_atom": 6, "cohesive_energy_eV_per_atom": 3.61, "band_gap_eV": 2.36, "gap_is_direct": false, "least_direct_gap_eV": 2.39, "density_g_per_cm3": 4.88, "volume_Å3_per_atom": 18.36, "magnetic_order": "none", "formation_energy_with_spin_orbit_eV_per_atom": -1.07, "band_gap_with_spin_orbit_eV": 2.32, "least_direct_gap_with_spin_orbit_eV": 2.36, "dimensions_of_bonding": 2, "is_polar": false, "nearest_neighbours_Å": {"O–H": 0.97, "Sn–O": 2.2, "H–Br": 2.77}, "neighbours": {"Sn": "3 O (1 at 2.20 and 2 at 2.41 Å) and 3 Br (2 at 3.02 and 1 at 3.40 Å) [2 more Br at 3.78 Å]", "O": "1 H at 0.97 Å and 3 Sn (1 at 2.20 and 2 at 2.41 Å)", "H": "1 O at 0.97 Å, facing 2 Br at 2.77 Å (O–H···Br 128°)", "Br": "2 H at 2.77 Å (bonded to other atoms) and 3 Sn (2 at 3.02 and 1 at 3.40 Å, the nearest two 81° apart)"}, "shortest_distances_of_other_pairs_Å": {"Sn–Sn": 3.72}, "lowest_mixture_of_other_formulas": [{"formula": "SnBr2·2H2O", "space_group": "P2_1/c", "share_of_atoms": 0.562, "formation_energy_eV_per_atom": -1.001, "structure_is_by_analogy": true}, {"formula": "SnBr2", "space_group": "Pnma", "share_of_atoms": 0.188, "formation_energy_eV_per_atom": -0.832, "structure_is_from": "the Materials Project"}, {"formula": "SnO2", "space_group": "P4_2/mnm", "share_of_atoms": 0.188, "formation_energy_eV_per_atom": -1.953, "structure_is_from": "the Materials Project"}, {"formula": "Sn", "share_of_atoms": 0.062}], "energy_above_that_mixture_meV_per_atom": 6}, "notes_on_the_results": {"notes": ["Through its 3 O and 3 Br, Sn shares edges with 4 Sn, and corners with 4 Sn (Sn–Br–Sn 138°).", "The strongest bonds, judged by their lengths, form layers, and the shortest contact between those is Sn–Sn at 3.72 Å.", "The formation energy is relative to grey Sn, O₂ molecules, H₂ molecules and solid Br₂.", "No moments survive from a start with parallel spins.", "The band gap is indirect, from a point near k = (0.97, 0.1, −0.3) to a point near k = (0.94, 0, −0.59). At their nearest, the two edges' k-points lie 0.18 Å⁻¹ apart. The least direct gap lies at a point near k = (1.03, 0, −0.37). Here k is in the reciprocal axes of the conventional cell."]}, "run_times": {"relaxation_and_ground_state": ["r²SCAN+rVV10 single point, 2 runs (8 atoms): 7 s (45 k-points) and 14 s (60 k-points, spin-polarised) on 4 vCPUs (Intel Xeon).", "r²SCAN+rVV10 relaxation (8 atoms, 60 k-points, 10 steps): 25 s on 4 vCPUs (Intel Xeon).", "r²SCAN+rVV10 relaxation (8 atoms, 240 k-points, 8 steps): 13 s on 16 vCPUs (AMD EPYC).", "r²SCAN+rVV10 single point with band energies (8 atoms, 60 k-points, bands at 151 k-points): 3 s on 16 vCPUs (AMD EPYC).", "r²SCAN+rVV10 single point with band energies, 3 runs (8 atoms, 60 k-points): from 8 s (bands at 10 k-points) to 10 s (bands at 54 k-points) on 4 vCPUs (Intel Xeon), summing to 28 s.", "r²SCAN+rVV10+SOC single point with band energies (8 atoms, 45 k-points, bands at 15 k-points): 7 s on 16 vCPUs (Intel Xeon).", "Together these used 11 vCPU-minutes."]}}